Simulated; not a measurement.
{"formula": "Bi3SbO7", "space_group": "P-1", "property": "point defect", "of": {"defect": "Bi vacancy", "site": ["Bi", "2i", 0.2611, 0.543, 0.3678]}, "method": {"name": "r²SCAN supercell at one k-point, searched from several starting structures in PBEsol, corrected for its size, and set against HSE06's band edges", "program": "VASP 6.6.1, with our DFT code for the band edges and the permittivity, and pydefect 0.10.1 for the correction"}, "notes": ["At a charge of −1 or above, the vacancy's holes can bond the anions around it in many ways. So further starting structures brought those anions together, or moved one towards the empty site. The most promising new structures, if any, were also relaxed in r²SCAN, and count where it finds them clearly lower. A still lower one isn't ruled out.", "Only the nearest neighbours are listed, so longer bonds may be left out. In such a compound of Bi, HSE06's gap may be too wide as well as too narrow, and the levels' depths err with it. The edges' error also passes into the formation energies of charged states, and of those with a shallow or localised carrier.", "The remaining notes are on the crystal's structure and ground state.", "With spin–orbit coupling a gap in r²SCAN is usually too narrow, so it needn't be nearer the real one than the gap without."], "caution": "Some of these results are doubtful; see the notes after them.", "structure": {"cell": {"a": 6.643, "b": 7.032, "c": 7.62, "alpha": 73.5, "beta": 89.24, "gamma": 75.84}, "sites": [["Bi", "2i", 0.2611, 0.543, 0.3678], ["Bi", "2i", 0.2647, 0.4962, 0.8777], ["Bi", "2i", 0.4883, 0.009, 0.2557], ["Sb", "1a", 0, 0, 0], ["Sb", "1b", 0, 0, 0.5], ["O", "2i", 0.0942, 0.9279, 0.2687], ["O", "2i", 0.1118, 0.7026, 0.6189], ["O", "2i", 0.1141, 0.7017, 0.0355], ["O", "2i", 0.2738, 0.0576, 0.524], ["O", "2i", 0.2741, 0.0499, 0.9424], ["O", "2i", 0.4703, 0.3775, 0.1839], ["O", "2i", 0.4722, 0.3381, 0.6371]], "relaxed_in": "r²SCAN", "starting_structure": "a measured one from the Crystallography Open Database"}, "values": {"host_band_gap_eV": 3.53, "stable_charges": null, "transition_levels": [{"charges": "-2/-3", "above_valence_band_eV": null, "below_conduction_band_eV": null}], "formation_energy_with_fermi_level_at_valence_band_top_eV": {"-2": null, "-3": 6.57}, "formation_energy_with_fermi_level_in_mid_gap_eV": 1.28, "growth_for_these_energies": {"favours_the_defect": "most", "chemical_potentials_from_elements_at_0_K_eV": {"Bi": -1.63}, "in_equilibrium_with": ["O₂ gas at 1000 K and 1 bar", "solid BiSbO₄ from the Materials Project"]}, "opposite_growth": {"chemical_potentials_from_elements_at_0_K_eV": {"Bi": 0.0}, "in_equilibrium_with": ["elemental Bi"], "adds_to_formation_energy_eV": 1.63}}, "ground_state": {"method": "r²SCAN", "program": "our DFT code", "energy_above_hull_meV_per_atom": 0, "magnetic_order": "none"}, "notes_on_the_results": {"notes": ["Charges from +3 to −3 were calculated, in a supercell of 66 atoms whose images lie 10.0 Å apart. There, at one mean-value k-point, away from Γ, VASP relaxed 52 defect structures with PBEsol, and then, with r²SCAN, the best at each charge that the defect held. A relaxation stops, often at its first step in the second functional, once it is predicted to gain under 4 meV more in the first or 8 meV in the second, and that gain is counted. One that runs out of steps may have up to 50 meV left. The size correction (after Kumagai and Oba) uses a static permittivity of 18 to 54 by axis. Of three sites it is on the one that is lowest at a charge of −3, by 0.22 and 0.80 eV in PBEsol. Its other charges were started only there, and on another site its levels may differ.", "Aligned by the mean electrostatic potential, HSE06's valence-band top lies 0.51 eV below r²SCAN's, and its conduction-band bottom 0.22 eV above r²SCAN's, whose gap is 2.80 eV with the supercell's settings. These values leave out spin–orbit coupling, which narrows the ground state's gap by 0.25 eV. Unless it is said below, a deep level stays put while those edges move, so its depth changes by that edge's shift.", "The level (−2/−3) isn't settled: at a charge of −2, the search for a trapped hole found only one that has at most a quarter of its orbital on any one atom, and whose depth this method can't give. Such a carrier can still be a small polaron that one atom shares with its neighbours. By r²SCAN or r²SCAN+rVV10, with the self-interaction taken out, most that we examined had over two thirds of their orbital on seven atoms. Whatever that state's energy, the charges −1 and −3 cross 0.91 eV above the valence-band top and 2.62 eV below the conduction-band bottom.", "At a charge of −3, its 6 nearest O (at first 2.13 to 2.56 Å away) move about 0.25 Å outwards. At a charge of +1, its 6 nearest O (at first 2.13 to 2.56 Å away) move by 0.2 to 0.4 Å outwards.", "At a charge of +3 it or the atoms near it can rearrange, but the best such structure that was found misses being stable by 0.64 eV where it comes nearest: one O atom nearby moves 2.8 Å, into the empty site, and then has 2 O at 1.39 to 1.64 Å, and 4 atoms have between them formed 2 O–O bonds of 1.39 Å.", "These further numbers aren't settled. A state at a charge of −2 isn't counted, since a carrier might trap itself more deeply. If it is counted, then by r²SCAN's own states, at +3, +2, +1, 0, −1, −2 and −3, the metastable (−2/−3) lies 0.29 eV above the valence-band top, and (+1/−3) lies 0.94 eV above the valence-band top. A carrier in a wide orbital is counted from its band edge there, and moves with it from r²SCAN to HSE06. The energy of a hole in a wide orbital depends on the cell. At its one k-point, the perfect crystal's highest filled level lies 0.04 eV below the valence-band top. At a charge of −2 the search for a trapped hole found one that is bound by 0.69 eV, but only 24% of it lies on its leading atom. The distortion that traps the hole costs 0.82 eV, so that its light would peak at 2.02 eV.", "A separate search, for the crystal's neutral vacancies, which our DFT code relaxed from a learned potential's guesses, found this defect lower, with a formation energy at the valence-band top of 3.68 eV at a charge of 0, though perhaps on another site. So a stable charge or a level may be missing or wrong here. Whether a charge more positive than −2 is stable isn't known, since that turns on an energy that this method can't give.", "These numbers aren't settled, and are only for information. The charges that came out stable are +1 and −3. With the Fermi level at the valence-band top, the formation energy came out at 3.44 eV at a charge of +3, 2.97 eV at +2, 2.81 eV at +1, 4.31 eV at 0, 4.75 eV at −1 and 6.36 eV or less at −2. A bound isn't a run's energy, but that of the next charge with a weakly bound carrier added. Counted from the valence-band top, the runs put the level (+1/−3) at 0.94 eV.", "O₂ is taken as no richer than at 1000 K and 1 bar, and all else is at 0 K. With the Fermi level less than 1.34 eV below the conduction-band bottom its energy is below zero, so it would form until it had pushed the Fermi level back.", "The remaining notes are on the crystal's structure and ground state.", "Without spin–orbit coupling, a wide gap in r²SCAN of an oxide of Bi is typically within about 10% of the measured edge of absorption."], "on_the_method": {"known_error": "This sort of defect wasn't checked systematically, but donors' levels deeper than 0.1 eV were 0.4 eV from measured ones on average, and anion vacancies' 0.6 eV; formation energies were 0.5 eV off for Schottky and Frenkel pairs, nearly all in halides, and a like calculation of neutral oxygen vacancies was 0.8 eV off."}}, "run_times": {"this_property": ["Our DFT code, r²SCAN single point (22 atoms, 36 k-points): 13 s on 4 vCPUs (Intel Xeon 6975P-C).", "Our DFT code, HSE06 single point with band energies (22 atoms, 36 k-points, bands at 3 k-points): 4.4 min on 16 vCPUs (AMD EPYC).", "Our DFT code, r²SCAN single point with band energies (22 atoms, 60 k-points, bands at 4 k-points): 10 s on 16 vCPUs (AMD EPYC).", "Our DFT code, r²SCAN DFPT Γ-point phonons, permittivity and Born charges with their ground state (22 atoms, 48 k-points, further k-points of its own for the field's response): 2.1 min on 16 vCPUs (AMD EPYC).", "pydefect, finite-size charge corrections, 69 runs: 2 to 6 s each on 4 vCPUs, summing to 3.1 min.", "Its runs, timed or not, include those on the perfect crystal, and any on an element, but not those behind its hull of competing phases."]}}